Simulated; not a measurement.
{"material": "amorphous SiO₂/largely crystalline HfO₂ with an oxide layer of 75% Al and 25% P", "family": "dipole layers between amorphous silica and largely crystalline hafnia", "design": {"dopant": "Al", "codopant": "P", "share": 25}, "added_cations_1e14_per_cm2": {"Al": 5.44, "P": 1.81}, "method": "Learned potentials made this structure. NEP89 quenched the two films, and PET-MAD relaxed them, and then, with every mass set to 25 u, melted the middle of the stack at 5000 K, held it at 3200 K for 4.5 ps, cooled it to 1400 K in 9 ps and then to 100 K, and relaxed it. r²SCAN at 500 eV (PAW, Γ point, dipole correction) then relaxed it for up to 12 steps, towards 0.12 eV/Å. Atoms tagged 0 stayed where the potentials put them, and those tagged 2 moved as one body. The undoped stacks' and crystalline oxides' values were calculated beforehand in the DFT code, with the same PAW files. A threshold shift is the vacuum step of a blank, which is the same stack with a layer of HfO₂, less this stack's. In trials with P alone, no chain of bonds joined the silica to the hafnia in 3 of 16 cells. The shift of such a cell is that of two separate faces with the oxide between them, and not of a bonded gate stack.", "check_against_measurements": "This method missed its check: for six elements, differences between mean shifts were 0.32 V off, where 0.25 was allowed and predicting no change gives 0.44. That supports a large change's direction, and not its size. The other quantities are unchecked. Measured with Al alone, in other stacks: +40 mV for each 10¹⁴/cm² (Suarez-Segovia et al., IEEE Electron Device Letters), and +0.12 V for 0.56 nm of its oxide (Zheng et al., IEEE Transactions on Electron Devices, 2022). No measured shift was compared for P.", "limits": "There is no silicon channel, gate metal or fixed charge, and the layer was put at the interface by hand. The potentials have no explicit long-range electrostatics. PET-MAD's energies favour large dipoles more than r²SCAN's do, so it probably exaggerates differences between layers. The slab's free faces can set its gap. The melt's height is fixed by an assumed volume for each oxide, which the added thickness mostly repeats.", "note": "This is one small glass. Its step scatters from glass to glass by 0.6 to 1.2 V, depending on the layer, so only the mean of many is a prediction. A state's shares are as the DFT code divides it among the atoms, and another division would give other shares.", "zero_of_the_shifts": "The blank only adds HfO₂ to HfO₂, which should shift nothing, yet its vacuum step lies 0.26 ± 0.05 V from that of the stack with no layer, for an unknown cause. So the zero of these shifts is unsure by about that much, and those from the blank were mostly more negative than the measured ones.", "threshold_shift_of_all_cells_V": {"mean": 0.041, "standard_error": 0.094, "cells": 127, "mean_from_the_stack_with_no_layer": 0.302}, "r2SCAN": {"vacuum_step_hafnia_less_silica_eV": -1.738, "slab_gap_eV": 4.174, "highest_filled_state_shares": {"Si": 0.02, "O": 0.95, "Hf": 0.02, "P": 0.0, "Al": 0.01}, "lowest_empty_state_shares": {"Si": 0.0, "O": 0.39, "Hf": 0.6, "P": 0.0, "Al": 0.0}, "threshold_shift_V": -0.354, "largest_force_left_eV_per_angstrom": 0.119, "dopants": {"Al": {"effective_coordination_number": 4.12, "oxygen_bond_angstrom": 1.783, "share_of_its_oxygens_on_Si": 0.18, "share_of_its_oxygens_on_Hf": 0.68}, "P": {"effective_coordination_number": 3.87, "oxygen_bond_angstrom": 1.531, "share_of_its_oxygens_on_Si": 0.25, "share_of_its_oxygens_on_Hf": 0.38}}, "Si_O_Si_bridges": 44, "oxygens_on_one_Si": 8, "O_O_bonds": 0}, "structure_from_the_learned_potentials": {"cell_angstrom": [10.5, 10.5, 29.0], "elements": "Si O Si Si Si O O O O Si O O Si O O O O O Si O O Si O O Si Si O Si O Si O O O O Si O O Si O Si O O O Si Si O Si Si Si O Si O O O Si O O O O O O O O Si O O O O O Si O O O Hf Hf Hf Hf Hf Hf O Hf O Hf O O O O O Hf Hf O O O O Hf O O O Hf O O O O O Hf O O O O Hf Hf Hf Hf O O O O O O O O Hf O Hf O O O Hf O O O O Hf O O O O Hf O Hf O O Hf O P Al P O O Al O O O Al Al O O Al O O Al O O O O O", "tags": "1111011000111011111000110010011000100100011110010011110001100100001101111212212111112121222112222111121212112122121122111121122111221122222212221111111111111111111111", "positions_angstrom": [[8.883, 8.724, 12.097], [8.31, 7.564, 13.028], [4.917, 8.795, 10.526], [2.473, 7.583, 9.516], [8.864, 7.868, 6.408], [1.024, 2.801, 9.847], [1.67, 6.866, 10.696], [5.533, 2.681, 6.745], [7.373, 4.471, 6.105], [2.384, 2.802, 8.961], [2.525, 9.812, 12.791], [9.346, 4.189, 10.341], [4.928, 5.0, 11.885], [10.433, 10.126, 8.636], [5.398, 10.292, 10.341], [9.177, 1.377, 9.887], [8.465, 8.441, 10.512], [3.369, 1.737, 9.72], [7.61, 7.583, 9.434], [9.747, 3.645, 5.456], [7.304, 3.575, 8.549], [9.928, 2.061, 5.836], [6.069, 5.805, 12.656], [0.899, 0.613, 11.242], [4.35, 5.27, 8.865], [6.373, 3.944, 7.255], [3.346, 8.854, 10.036], [0.784, 9.171, 7.624], [3.167, 4.187, 8.746], [1.921, 6.094, 12.116], [8.769, 4.801, 12.894], [6.188, 0.344, 5.726], [8.029, 0.079, 7.572], [1.421, 7.861, 8.309], [9.844, 4.287, 11.884], [2.064, 2.247, 7.497], [4.922, 0.519, 8.079], [5.635, 2.112, 12.126], [10.311, 8.581, 6.487], [8.949, 4.845, 6.238], [3.718, 6.763, 8.944], [8.474, 10.218, 12.603], [0.336, 0.382, 13.787], [8.459, 4.635, 9.087], [4.862, 1.104, 9.611], [1.906, 10.106, 6.94], [2.13, 1.106, 6.364], [0.032, 1.832, 10.68], [5.07, 1.144, 6.579], [5.334, 5.141, 7.596], [4.128, 9.903, 12.994], [4.831, 8.687, 12.162], [5.794, 2.129, 10.479], [7.762, 5.987, 9.609], [7.746, 10.481, 5.966], [3.649, 1.097, 5.78], [9.071, 6.394, 5.733], [5.147, 5.002, 10.253], [4.874, 3.48, 12.46], [9.815, 1.931, 7.465], [0.899, 1.515, 5.365], [4.699, 0.876, 12.664], [9.45, 4.824, 7.795], [9.256, 0.728, 8.404], [8.181, 7.773, 7.893], [7.981, 8.925, 5.526], [3.427, 5.545, 12.092], [9.968, 2.576, 12.087], [8.751, 1.072, 5.249], [0.986, 10.051, 12.448], [6.026, 7.895, 9.748], [0.822, 4.868, 12.066], [2.022, 9.205, 19.44], [7.023, 9.181, 23.322], [1.577, 7.645, 18.154], [8.773, 6.597, 22.223], [5.27, 1.345, 22.221], [3.388, 5.229, 19.618], [5.271, 6.595, 22.224], [1.628, 3.882, 19.848], [7.053, 5.064, 19.55], [0.184, 5.748, 15.234], [8.77, 1.465, 13.546], [2.075, 7.521, 16.339], [1.77, 10.476, 23.692], [8.062, 4.33, 17.46], [0.026, 5.188, 21.744], [1.662, 6.378, 20.018], [0.022, 9.184, 23.323], [1.771, 6.595, 22.228], [0.018, 10.438, 21.739], [1.772, 1.147, 20.134], [3.355, 1.181, 18.188], [3.52, 10.433, 21.737], [0.022, 3.932, 23.325], [7.023, 2.458, 21.933], [1.769, 2.782, 23.748], [6.459, 3.208, 19.015], [7.124, 10.151, 19.606], [10.303, 6.516, 18.147], [8.62, 6.448, 19.945], [8.773, 8.033, 23.75], [7.736, 8.718, 17.862], [5.271, 10.474, 23.693], [5.111, 2.385, 17.731], [0.023, 7.714, 21.933], [8.85, 3.863, 19.947], [5.548, 3.672, 16.363], [8.77, 10.474, 23.697], [3.689, 10.343, 19.641], [8.773, 1.346, 22.222], [3.522, 9.182, 23.321], [0.095, 10.278, 19.627], [1.771, 8.035, 23.751], [5.391, 0.959, 20.045], [5.045, 0.736, 16.394], [7.024, 10.432, 21.737], [3.521, 7.708, 21.936], [5.281, 5.919, 20.15], [5.307, 8.966, 19.347], [6.727, 9.745, 15.412], [1.732, 2.418, 18.517], [0.021, 2.466, 21.93], [8.706, 2.485, 18.505], [10.412, 8.947, 18.128], [7.023, 7.708, 21.934], [8.769, 5.224, 23.694], [9.454, 4.492, 15.892], [8.641, 1.144, 20.105], [8.849, 9.116, 20.069], [5.272, 2.782, 23.747], [3.518, 5.181, 21.741], [10.458, 5.056, 19.549], [10.442, 1.332, 18.349], [7.019, 5.182, 21.739], [3.521, 2.459, 21.934], [5.27, 5.223, 23.697], [3.52, 3.93, 23.324], [8.773, 2.783, 23.75], [1.769, 1.347, 22.219], [3.591, 3.678, 18.319], [5.272, 8.033, 23.748], [7.022, 3.93, 23.322], [1.771, 5.225, 23.704], [5.244, 9.846, 15.822], [1.111, 7.189, 14.949], [0.234, 10.195, 15.278], [0.153, 8.712, 14.979], [7.475, 0.833, 17.822], [5.167, 7.594, 18.138], [9.257, 2.772, 14.992], [7.656, 5.514, 15.184], [4.361, 9.622, 14.58], [6.642, 5.001, 16.528], [7.614, 6.015, 13.417], [9.228, 0.123, 15.59], [3.574, 6.839, 18.414], [7.932, 10.005, 16.657], [1.772, 7.02, 13.381], [1.264, 0.258, 16.161], [9.072, 7.852, 18.751], [0.027, 3.732, 17.764], [6.28, 6.2, 17.814], [7.056, 2.074, 12.902], [0.046, 8.802, 12.101], [4.895, 8.697, 16.763]]}, "structure_after_r2SCAN": {"cell_angstrom": [10.5, 10.5, 29.0], "elements": "Si O Si Si Si O O O O Si O O Si O O O O O Si O O Si O O Si Si O Si O Si O O O O Si O O Si O Si O O O Si Si O Si Si Si O Si O O O Si O O O O O O O O Si O O O O O Si O O O Hf Hf Hf Hf Hf Hf O Hf O Hf O O O O O Hf Hf O O O O Hf O O O Hf O O O O O Hf O O O O Hf Hf Hf Hf O O O O O O O O Hf O Hf O O O Hf O O O O Hf O O O O Hf O Hf O O Hf O P Al P O O Al O O O Al Al O O Al O O Al O O O O O", "tags": "1111011000111011111000110010011000100100011110010011110001100100001101111212212111112121222112222111121212112122121122111121122111221122222212221111111111111111111111", "positions_angstrom": [[8.814, 8.699, 12.057], [8.247, 7.517, 12.963], [4.907, 8.792, 10.455], [2.475, 7.591, 9.498], [8.864, 7.868, 6.408], [1.02, 2.81, 9.845], [1.67, 6.88, 10.678], [5.533, 2.681, 6.745], [7.373, 4.471, 6.105], [2.384, 2.802, 8.961], [2.446, 9.766, 12.666], [9.324, 4.157, 10.326], [4.858, 4.953, 11.876], [10.433, 10.126, 8.636], [5.42, 10.283, 10.322], [9.144, 1.393, 9.875], [8.419, 8.45, 10.474], [3.363, 1.731, 9.722], [7.587, 7.572, 9.406], [9.747, 3.645, 5.456], [7.304, 3.575, 8.549], [9.928, 2.061, 5.836], [5.964, 5.785, 12.662], [0.83, 0.613, 11.206], [4.35, 5.27, 8.865], [6.373, 3.944, 7.255], [3.341, 8.889, 9.952], [0.784, 9.171, 7.624], [3.167, 4.187, 8.746], [1.869, 6.08, 12.083], [8.666, 4.752, 12.859], [6.188, 0.344, 5.726], [8.029, 0.079, 7.572], [1.421, 7.861, 8.309], [9.779, 4.268, 11.876], [2.064, 2.247, 7.497], [4.922, 0.519, 8.079], [5.572, 2.074, 12.121], [10.311, 8.581, 6.487], [8.949, 4.845, 6.238], [3.718, 6.763, 8.944], [8.399, 10.189, 12.556], [0.261, 0.327, 13.739], [8.451, 4.634, 9.076], [4.855, 1.095, 9.607], [1.906, 10.106, 6.94], [2.13, 1.106, 6.364], [-0.003, 1.858, 10.66], [5.07, 1.144, 6.579], [5.334, 5.141, 7.596], [4.038, 9.848, 12.898], [4.773, 8.643, 12.082], [5.78, 2.118, 10.483], [7.759, 5.983, 9.611], [7.746, 10.481, 5.966], [3.649, 1.097, 5.78], [9.071, 6.394, 5.733], [5.129, 4.982, 10.257], [4.806, 3.437, 12.459], [9.815, 1.931, 7.465], [0.899, 1.515, 5.365], [4.628, 0.827, 12.625], [9.45, 4.824, 7.795], [9.256, 0.728, 8.404], [8.181, 7.773, 7.893], [7.981, 8.925, 5.526], [3.341, 5.456, 12.062], [9.93, 2.568, 12.086], [8.751, 1.072, 5.249], [0.907, 10.027, 12.379], [6.002, 7.881, 9.677], [0.736, 4.893, 12.045], [1.76, 9.062, 19.303], [6.765, 9.014, 23.157], [1.322, 7.511, 18.04], [8.515, 6.43, 22.058], [5.013, 1.179, 22.056], [3.145, 5.074, 19.459], [5.013, 6.428, 22.06], [1.398, 3.733, 19.694], [6.813, 4.903, 19.392], [0.063, 5.664, 15.105], [8.698, 1.419, 13.514], [1.877, 7.487, 16.25], [1.512, 10.309, 23.527], [7.848, 4.231, 17.363], [-0.232, 5.022, 21.579], [1.404, 6.222, 19.862], [-0.236, 9.017, 23.158], [1.513, 6.429, 22.063], [-0.24, 10.271, 21.574], [1.525, 0.995, 19.97], [3.108, 1.041, 18.035], [3.262, 10.266, 21.572], [-0.236, 3.765, 23.16], [6.765, 2.292, 21.768], [1.511, 2.615, 23.584], [6.253, 3.036, 18.872], [6.881, 9.99, 19.439], [10.044, 6.366, 17.974], [8.373, 6.292, 19.785], [8.515, 7.866, 23.585], [7.497, 8.577, 17.71], [5.013, 10.307, 23.529], [4.89, 2.231, 17.603], [-0.235, 7.547, 21.768], [8.62, 3.702, 19.812], [5.41, 3.482, 16.229], [8.512, 10.308, 23.533], [3.436, 10.192, 19.471], [8.515, 1.179, 22.058], [3.264, 9.015, 23.156], [-0.176, 10.146, 19.469], [1.514, 7.869, 23.587], [5.139, 0.807, 19.86], [4.884, 0.512, 16.365], [6.766, 10.265, 21.572], [3.263, 7.541, 21.771], [5.029, 5.765, 19.991], [5.046, 8.809, 19.172], [6.561, 9.588, 15.265], [1.498, 2.273, 18.357], [-0.237, 2.299, 21.765], [8.464, 2.348, 18.35], [10.144, 8.812, 17.983], [6.765, 7.542, 21.769], [8.511, 5.057, 23.53], [9.313, 4.463, 15.84], [8.394, 0.979, 19.944], [8.59, 8.948, 19.93], [5.014, 2.615, 23.582], [3.26, 5.014, 21.576], [10.212, 4.898, 19.397], [10.197, 1.214, 18.211], [6.761, 5.016, 21.574], [3.263, 2.292, 21.769], [5.012, 5.056, 23.532], [3.262, 3.764, 23.16], [8.515, 2.616, 23.586], [1.511, 1.181, 22.054], [3.381, 3.534, 18.17], [5.014, 7.866, 23.583], [6.764, 3.763, 23.158], [1.514, 5.058, 23.539], [5.087, 9.661, 15.71], [0.952, 7.127, 14.848], [0.074, 10.103, 15.196], [-0.038, 8.628, 14.876], [7.286, 0.684, 17.664], [4.912, 7.417, 17.989], [9.142, 2.724, 14.98], [7.518, 5.466, 15.122], [4.182, 9.521, 14.479], [6.45, 4.86, 16.384], [7.528, 5.985, 13.372], [9.06, 0.043, 15.468], [3.314, 6.683, 18.273], [7.758, 9.865, 16.513], [1.74, 7.018, 13.341], [1.073, 0.144, 16.123], [8.814, 7.699, 18.598], [-0.184, 3.627, 17.633], [6.024, 6.03, 17.675], [6.974, 2.035, 12.928], [-0.027, 8.774, 12.043], [4.732, 8.467, 16.58]]}, "run_times": ["melt and quench of 2 cells with the learned potential PET-MAD, 64 runs (166 atoms): 2,057 to 5,194 s each on 4 vCPUs (AMD EPYC, Intel Xeon).", "r²SCAN relaxation, 127 runs (166 atoms): 99 to 726 s each on 16 vCPUs (AMD EPYC, Intel Xeon).", "HSE06 single point, 4 runs (166 atoms): 439 to 823 s each on 16 vCPUs (AMD EPYC, Intel Xeon)."]}